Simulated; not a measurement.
{"formula": "VWSi4", "space_group": "C2/m", "property": "orbital make-up of the electronic states", "method": {"name": "r²SCAN, with Löwdin's projections of the states", "program": "our DFT code", "known_error": "In our tests on 61 crystals, our DFT code and VASP agreed within 0.05 eV on a centre and 1 point on a share nine times in ten, but another choice of orbitals often changes a share by 10 to 60% of itself, and typically moves a centre by 0.1 eV, or by 0.3 for an early metal's d and 0.7 for a metal's p."}, "notes": ["Our DFT code projects the states on free atoms' orbitals, made orthogonal by Löwdin's method, and our own script averages over energy, so counts and shares are approximate.", "A shell's centre is the mean energy of the middle 80% of its filled states, over all its element's atoms, and its marks are the means around their 10% and 90% points. Its count includes its share of the bonds, so a formally empty shell has one too.", "Energies are from the Fermi level, and states are counted down to −17 eV. A shell may have gaps between its marks, so its centre is a mean and needn't be a level. Weight in a distant band can pull a mark far out, and the centre too.", "Densities of states are of both spins, and are converged to about 5%, except beside narrow peaks and in dips. Those at the Fermi level are averaged over about 0.1 eV, so beside a steep edge they take in its tail.", "The rest of the states lies in shells that aren't named, such as most elements' outer s, or in no orbital, as between the atoms. Most metals' empty p shells aren't projected on, so their neighbours' counts and shares take in part of that weight.", "These states are calculated without spin–orbit coupling, which would split W 5d."], "values": {"filled_shells": {"V 3d": {"electrons_per_atom": 4.2, "centre_eV": -1.83, "lower_mark_eV": -5.6, "upper_mark_eV": -0.5}, "W 5d": {"electrons_per_atom": 5.4, "centre_eV": -3.02, "lower_mark_eV": -7.6, "upper_mark_eV": -1.0}, "Si 3p": {"electrons_per_atom": 2.7, "centre_eV": -4.55, "lower_mark_eV": -9.9, "upper_mark_eV": -1.4}}, "states_at_the_fermi_level_per_eV_per_atom": 0.31, "mean_states_per_eV_per_atom_in_ranges_from_the_fermi_level": {"−1.5 to 0 eV": 0.47, "−0.3 to 0 eV": 0.31, "0 to 0.3 eV": 0.32, "0 to 1.5 eV": 0.19}, "shares_at_the_fermi_level_percent": {"V 3d": 50, "W 5d": 31, "Si 3p": 13, "the rest": 5}, "states_at_the_fermi_level_per_eV_per_atom_of_its_element": {"V 3d": 0.93, "W 5d": 0.57, "Si 3p": 0.062}}, "structure": {"cell": {"a": 8.392, "b": 3.174, "c": 6.318, "beta": 112.08}, "sites": [["V", "2a", 0, 0, 0], ["W", "2c", 0, 0, 0.5], ["Si", "4i", 0.3342, 0, 0.1608], ["Si", "4i", 0.3359, 0, 0.6745]], "relaxed_in": "r²SCAN", "starting_structure": "a calculated one from the Alexandria database"}, "ground_state": {"method": "r²SCAN", "program": "our DFT code", "energy_above_hull_meV_per_atom": 27, "magnetic_order": "none"}, "notes_on_the_results": {"notes": ["Within 1.5 eV of the Fermi level the density of states, per eV and atom and averaged over about 0.1 eV, is highest (1.08) at the lower end of that range. Within 1.5 eV of the Fermi level it is lowest (0.080) at +0.75 eV."]}, "run_times": {"this_property": ["Our DFT code, r²SCAN single point with density of states (6 atoms, 864 k-points, 5,324-point k-mesh for the density of states): 20 s on 16 vCPUs (AMD EPYC)."]}}